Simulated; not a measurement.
{"film": "amorphous InGaZnO₄ of low density (4.75 g/cm³)", "defect": "an oxygen vacancy", "series": "Oxygen vacancies in amorphous InGaZnO₄ of low density (4.75 g/cm³), from site to site", "method": "Plane-wave PAW DFT in our DFT code, at the one k-point (¼, ¼, ¼) and at the film's own fixed lattice. r²SCAN found the structures, with the middle of a smooth cutoff at 330 eV in the searches and then at 540 eV. HSE06, DD-PBE0 and HISS are single points at those structures, at 510 eV. DD-PBE0 has 1/ε∞ = 0.337 of exact exchange, by the film's calculated ε∞, and HISS is a double range-separated hybrid. An even number of electrons was relaxed without spin, and then tested for a lower magnetic state in r²SCAN, but in the hybrids only at saddles with a narrow gap. \"HSE06, relaxed\" is no single point, but has each structure converged again in HSE06. At each charge DFT relaxed starting structures about the site, and for a full shell that stayed there a learned potential proposed more. The lowest form at the site was taken, which needn't be the lowest in the cell. Where hops were searched, it then settled, step by step, into any lower minimum that it reaches with its electrons kept, either over less than 0.2 eV or, if that minimum is no hop away, by a way no higher than its lowest hop. Values are for the settled form unless they say otherwise. A vacancy lies at that O site of the perfect film which is left over when all O are matched to those by the least movement, so it can move while trapped electrons stay on some of the same metals. An ionised one often settles at another site, and its main level then includes that move. Annealing, which wasn't done, would let an ionised one find lower sites and the glass close up further about it, and so raise its levels. A hop moves an O or H by over 1.5 Å to another site, or changes what an H is bonded to. It keeps any trapped electrons at every minimum and saddle on its way, and in r²SCAN has a barrier back of at least 0.15 eV. Its barrier is r²SCAN's highest saddle over the start, with no zero-point energy or correction for images. Where it has several, those within 0.1 eV of that one were tested too, and some lower ones, as where its prefactor is large. Its rate adds the waiting time over any of them that lengthens the wait by a quarter or more in some method. An untested one may still be the slowest. A rate is along that one way, and counts no time in any minimum but the start. A hop's end may fall further. A single hop may be undone, so these aren't the activation energies of diffusion. Climbing-image nudged elastic bands (NEBs) ran towards the likeliest neighbouring minima. A saddle was sought at each hump, and any that converged was relaxed down both sides, until saddles, or NEBs with no hump, joined the two ends, or a few rounds had run. The lowest hops found are given, with each sort of end in turn. Rates are from harmonic transition-state theory with quantum modes and no thermal expansion, times Skodje and Truhlar's tunnelling factor for a parabolic barrier. A prefactor is one saddle's rate divided by exp(−barrier/kT), so it includes the zero-point energy, which the barrier leaves out. Every method's rate has r²SCAN's prefactor, in which any other mode within 15 cm⁻¹ of zero counts as 15. The modes are the whole cell's, at the lower cutoff. Structures and charges are r²SCAN's. In, Ga and Zn count as bonded to O within 2.65, 2.35 and 2.5 Å, and to H within 2.45, 2.2 and 2.25. A bond to O is broken or made if it passes that by 0.15 Å on both sides. Coordinates are in Å from the O, the vacant site, the H or the middle of two H.", "film's_making": "The film is modelled by 8 cubic, periodic and stoichiometric cells of 168 atoms, with no surface and no hydrogen of their own. A learned potential cooled each from a melt, at 10 K/ps from 1,900 to 700 K, in a swollen box that it then released, which left it less dense, with wider voids. r²SCAN relaxed the cells to zero pressure, though a cube keeps a shear stress of about 1 GPa, and aged them: it put a vacancy (neutral, and +2) or a proton at each O, or a hydride beside each metal atom, relaxed, undid that and relaxed again, and kept any form that was over 0.04 eV lower with no O–O or metal–metal bond. A wider search can still find lower ones. A sputtered or ALD film isn't made so, and its structure may differ.", "known_errors": "At 34 sites r²SCAN's search was repeated with twice the effort and another seed. Of their 50 lowest barriers, 37 stayed within 0.05 eV. The rest moved by a median of 24%, and three several-fold, mostly as the defect began in another form. At the full cutoff and with opposite finite differences, 12 hops' r²SCAN prefactors moved by 0.08 of a decade (root mean square; 20%), but the harmonic approximation itself wasn't tested. Converged again in cells eight times as large, in r²SCAN at the lower cutoff, 61 barriers moved by 0.10 eV (root mean square; 12% of their mean), and most where the defect rearranges the film widely. Nine more had saddles whose filled level lay over r²SCAN's conduction edge or within 0.3 eV of it, and at least four of those ionised. Even with their electrons kept at the defect, the nine fell by 25% on average (17% in HSE06 at those structures), and two by over 75%. At the same structures, 31 r²SCAN barriers differed in VASP by 0.05 eV (root mean square; 6%). Against the RPA at the same structures, 36 barriers of defects with H were on average 12% lower in r²SCAN, and 7 to 8% in HSE06 and DD-PBE0, while HISS's scattered by 12%. For 24 of bare vacancies, the root mean square difference was 5% in HSE06 and DD-PBE0, 10% in r²SCAN and 14% in HISS. ", "lab_check": "We found no measured barrier or rate that is known to be this defect's, so these values are unchecked. Models of films' anneals and transistors' drift that were built on like calculations have missed their tests against measurements.", "cell": {"atoms": "In24 Ga24 Zn24 O96", "side_Å": 13.71, "film's_density_g/cm³": 4.75}, "site": "cell 4, site 149 (InGaZn), an O that was chosen at random, apart from its cell's others", "note_on_the_runs": "A run of rough relaxations has up to four, with the time of all and the steps of the longest.", "run_times": ["rough r²SCAN relaxations of a search, in our DFT code, 6 runs (167 atoms): 262 to 758 s each on 8 vCPUs (AMD EPYC, Intel Xeon).", "rough r²SCAN bands, with their saddles and descents, in our DFT code, 75 runs (167 atoms): 178 to 4,997 s each on 8 vCPUs (AMD EPYC, Intel Xeon).", "a rough r²SCAN saddle and its descents, in our DFT code (167 atoms): 784 s on 4 vCPUs (Intel Xeon).", "r²SCAN saddle search and single point, in our DFT code, 5 runs (167 atoms): 218 to 477 s each on 8 vCPUs (AMD EPYC).", "single points in HSE06, DD-PBE0, HISS, with the search for lower states, in our DFT code, 9 runs (167 atoms): 40 to 57 s each on one H100.", "r²SCAN relaxation and single point, in our DFT code, 5 runs (167 atoms): 317 to 411 s each on 8 vCPUs (AMD EPYC, AMD EPYC 9755).", "HSE06 relaxation and single point, in our DFT code, 4 runs (167 atoms): 23 to 27 s each on one H100.", "the whole cell's rough r²SCAN force constants, by finite differences, in our DFT code, 10 runs (167 atoms): 175 to 281 s each on one H100.", "HSE06 saddle search and single point, in our DFT code, 4 runs (167 atoms): 37 to 43 s each on one H100.", "single points in HSE06, DD-PBE0, HISS, with the search for lower states, in our DFT code (167 atoms): 39 s on one H200.", "HSE06 relaxation and single point, in our DFT code (167 atoms): 25 s on one H200.", "single point with r²SCAN, then the RPA, in our DFT code, 2 runs (167 atoms): 387 to 405 s each on one H100.", "rough r²SCAN relaxations of a search, in our DFT code, 7 runs (167 atoms): 123 to 2,076 s each on 4 vCPUs (AMD EPYC, Intel Xeon).", "rough r²SCAN bands, with their saddles and descents, in our DFT code, 22 runs (167 atoms): 350 to 7,542 s each on 4 vCPUs (AMD EPYC, Intel Xeon).", "single points in r²SCAN, HSE06, DD-PBE0, HISS, with the search for lower states, in our DFT code, 5 runs (167 atoms): 42 to 50 s each on one H100."]}